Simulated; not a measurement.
{"formula": "LiNi2O4", "space_group": "Imma", "property": "magnetic ordering temperature, exchange couplings and magnons", "method": {"name": "r²SCAN+U (U = 2.4 eV on Ni) fit to collinear orders' energies, with a classical Monte Carlo", "program": "The DFT code and UppASD 6.0.2", "known_error": "On oxides and fluorides with a U it was mostly too low, and came within a quarter of the measured ordering temperature for 7 of 9 in our first test but only 1 of 11 in a second, where it gave 0.1 to 2 times the measured one, and it was far too high for a ferromagnetic iodide."}, "notes": ["The couplings are from the energies of collinear orders, with the relaxed crystal held. 15 runs were made, in cells of up to 28 atoms. The k-meshes have 72 to 144 points.", "The Curie–Weiss temperature is much rougher than an ordering temperature, and can have the wrong sign where couplings compete.", "A coupling's neighbours are the number of such pairs that an atom of its first site has, on average.", "With the same couplings, quantum spins S would have mean-field and Curie–Weiss temperatures (S + 1)/S times as large as these classical ones.", "With a U the couplings and magnons may still be too strong. Classical spins order too low, which can hide that in the temperature.", "An element's sites are numbered as they come in the structure.", "The remaining notes are on the crystal's structure and ground state.", "In our tests on oxides, the gap in r²SCAN with a U missed measured ones by 0.5 eV on average, and was about as often too wide as too narrow.", "r²SCAN+U can choose the wrong magnetic order, or give one to a crystal that really has none."], "structure": {"cell": {"a": 5.569, "b": 5.575, "c": 8.325}, "sites": [["Li", "4e", 0, 0.25, 0.6379], ["Ni", "4a", 0, 0, 0], ["Ni", "4c", 0.25, 0.25, 0.25], ["O", "8h", 0, 0.0256, 0.2238], ["O", "8i", 0.2223, 0.25, 0.0009]], "relaxed_in": "r²SCAN+U (U = 2.4 eV on Ni)", "starting_structure": "a calculated one from the Materials Project"}, "values": {"curie_temperature_K": 33, "mean_field_temperature_K": 42, "curie_weiss_temperature_K": 42, "model_keeps_the_order": true, "magnon_bandwidth_meV": 42, "spin_wave_stiffness_meV_Å2": 86, "exchange_stiffness_pJ_per_m": 0.53, "mean_spins_with_what_they_induce_μB": {"Ni2": 1.0}, "chief_couplings": [{"pair": "Ni2–Ni2", "distance_Å": 2.78, "neighbours": 2, "J_meV": 1.58}, {"pair": "Ni2–Ni2", "distance_Å": 5.01, "neighbours": 4, "J_meV": 0.09}, {"pair": "Ni2–Ni2", "distance_Å": 5.57, "neighbours": 2, "J_meV": -0.05}, {"pair": "Ni2–Ni2", "distance_Å": 5.57, "neighbours": 2, "J_meV": 0.03}, {"pair": "Ni2–Ni2", "distance_Å": 5.73, "neighbours": 4, "J_meV": 1.53}, {"pair": "Ni2–Ni2", "distance_Å": 5.73, "neighbours": 4, "J_meV": 0.29}]}, "ground_state": {"method": "r²SCAN+U", "program": "dft", "energy_above_hull_meV_per_atom": 0, "magnetic_order": "ferromagnetic"}, "notes_on_the_results": {"notes": ["They are fitted to E = −Σ J e·e over pairs of unit vectors, so a positive J favours parallel spins. There are 7 couplings, out to 6.2 Å, which take in those of longer bonds. Of the couplings, 1 is too small to tell from none, and taken as none. The fit misses the energies by 0.02 meV per spin, where those energies span 10 meV per spin.", "All of one atom's couplings add up to: Ni2 +10.8 meV.", "In the model this order is stable against every small turn, so no spiral, canting or other order lies lower.", "The magnons are from linear spin-wave theory without anisotropy. Their stiffness is the geometric mean of three principal values that run from 61 to 130 meV Å²."]}, "run_times": {"this_property": ["r²SCAN+U single point, 2 runs (14 atoms, 144 k-points, spin-polarised): 24 to 35 s each on 4 vCPUs (Intel Xeon).", "r²SCAN+U single point, 13 runs (28 atoms, spin-polarised): from 17 s to 42 s (both of those: 81 k-points) on 16 vCPUs, summing to 5.9 min.", "UppASD, classical Heisenberg Monte Carlo temperature scan with the model's ground state and spin waves (2 spins and 18 couplings per cell, supercells of some thousands of spins): 18 s on 16 vCPUs (AMD EPYC).", "Together these used 1.7 vCPU-hours."]}}